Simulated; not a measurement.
{"material": "amorphous SiO₂/largely crystalline HfO₂ with an oxide layer of 50% Na and 50% Ti", "family": "dipole layers between amorphous silica and largely crystalline hafnia", "design": {"dopant": "Ti", "codopant": "Na", "share": 50}, "added_cations_1e14_per_cm2": {"Na": 3.63, "Ti": 3.63}, "method": "Learned potentials made this structure. NEP89 quenched the two films, and PET-MAD relaxed them, and then, with every mass set to 25 u, melted the middle of the stack at 5000 K, held it at 3200 K for 4.5 ps, cooled it to 1400 K in 9 ps and then to 100 K, and relaxed it. r²SCAN at 500 eV (PAW, Γ point, dipole correction) then relaxed it for up to 12 steps, towards 0.12 eV/Å. Atoms tagged 0 stayed where the potentials put them, and those tagged 2 moved as one body. The undoped stacks' and crystalline oxides' values were calculated beforehand in the DFT code, with the same PAW files. A threshold shift is the vacuum step of a blank, which is the same stack with a layer of HfO₂, less this stack's.", "check_against_measurements": "This method missed its check: for six elements, differences between mean shifts were 0.32 V off, where 0.25 was allowed and predicting no change gives 0.44. That supports a large change's direction, and not its size. The other quantities are unchecked. No measured shift was compared for Na. Measured with Ti alone, in other stacks: about +0.25 V for 1 nm of its oxide (Maeng et al., Applied Physics Letters 96, 082905, 2010).", "limits": "There is no silicon channel, gate metal or fixed charge, and the layer was put at the interface by hand. The potentials have no explicit long-range electrostatics. PET-MAD's energies favour large dipoles more than r²SCAN's do, so it probably exaggerates differences between layers. The slab's free faces can set its gap. The melt's height is fixed by an assumed volume for each oxide, which the added thickness mostly repeats.", "note": "This is one small glass. Its step scatters from glass to glass by 0.6 to 1.2 V, depending on the layer, so only the mean of many is a prediction. A state's shares are as the DFT code divides it among the atoms, and another division would give other shares.", "zero_of_the_shifts": "The blank only adds HfO₂ to HfO₂, which should shift nothing, yet its vacuum step lies 0.26 ± 0.05 V from that of the stack with no layer, for an unknown cause. So the zero of these shifts is unsure by about that much, and those from the blank were mostly more negative than the measured ones.", "threshold_shift_of_all_cells_V": {"mean": -0.97, "standard_error": 0.075, "cells": 127, "mean_from_the_stack_with_no_layer": -0.704}, "r2SCAN": {"vacuum_step_hafnia_less_silica_eV": 0.515, "slab_gap_eV": 2.997, "highest_filled_state_shares": {"O": 0.95, "Si": 0.0, "Hf": 0.05, "Na": 0.0, "Ti": 0.0}, "lowest_empty_state_shares": {"O": 0.19, "Si": 0.02, "Hf": 0.0, "Na": 0.01, "Ti": 0.78}, "threshold_shift_V": -1.532, "largest_force_left_eV_per_angstrom": 0.268, "dopants": {"Na": {"effective_coordination_number": 3.72, "oxygen_bond_angstrom": 2.442, "share_of_its_oxygens_on_Si": 0.6, "share_of_its_oxygens_on_Hf": 0.33}, "Ti": {"effective_coordination_number": 4.37, "oxygen_bond_angstrom": 1.869, "share_of_its_oxygens_on_Si": 0.53, "share_of_its_oxygens_on_Hf": 0.47}}, "Si_O_Si_bridges": 43, "oxygens_on_one_Si": 10, "O_O_bonds": 0}, "structure_from_the_learned_potentials": {"cell_angstrom": [10.5, 10.5, 29.0], "elements": "O Si O O O Si Si Si Si O O Si O O O O Si O O O O O O Si O Si O O O O O Si O O O O Si O O Si O O Si O Si Si O O O Si Si Si Si O Si Si O Si O O O Si Si O O O O O O O O O O Hf O O O Hf Hf Hf O O O Hf O O O O Hf Hf Hf Hf O Hf Hf O O O O O Hf Hf O O O Hf Hf Hf O O O O O O O Hf O O O O O O O Hf O O Hf Hf Hf O O Hf O O O O Hf O O O O O O Hf O O O Na O O Na O Na O Na Ti Ti Ti O O Ti O", "tags": "100111011111110000011000110101110111101010111000010100011101000001110001222211122121211111112122112221212221222211121112211212122111221122112212111111111111111111", "positions_angstrom": [[4.915, 9.855, 12.123], [4.524, 10.298, 6.04], [1.972, 4.996, 6.586], [3.242, 10.335, 10.146], [7.528, 9.251, 11.469], [0.523, 3.888, 11.861], [3.104, 3.962, 7.156], [9.648, 6.573, 12.232], [5.949, 8.978, 11.243], [0.943, 8.498, 10.426], [8.133, 6.645, 12.788], [0.754, 8.92, 11.993], [3.486, 4.844, 11.43], [7.403, 3.079, 10.686], [4.598, 0.019, 7.678], [3.506, 0.895, 5.376], [0.924, 6.164, 7.051], [7.426, 4.479, 6.433], [9.435, 8.549, 8.75], [9.566, 6.764, 10.626], [7.964, 1.116, 12.331], [1.912, 10.171, 6.981], [0.801, 6.593, 8.62], [9.848, 1.529, 6.384], [0.134, 7.705, 12.886], [6.074, 4.01, 13.839], [3.828, 8.836, 5.816], [7.561, 3.5, 13.324], [4.62, 3.964, 6.489], [1.167, 4.122, 10.347], [3.255, 2.612, 10.442], [10.444, 7.573, 9.556], [3.237, 8.404, 8.334], [1.578, 3.022, 15.851], [5.825, 5.378, 12.979], [4.746, 4.651, 17.715], [3.385, 10.285, 11.815], [7.57, 10.186, 7.633], [4.905, 3.01, 13.365], [2.565, 8.672, 6.86], [9.771, 2.857, 11.767], [9.697, 3.078, 6.791], [8.633, 10.439, 11.483], [5.722, 7.487, 11.777], [6.74, 6.261, 12.026], [2.15, 1.126, 6.26], [9.974, 0.565, 7.697], [9.91, 5.659, 6.667], [6.497, 2.114, 7.02], [2.844, 4.164, 10.133], [7.138, 0.727, 6.45], [8.177, 2.694, 12.067], [8.919, 4.444, 7.139], [8.658, 4.427, 8.757], [4.135, 9.626, 8.963], [7.317, 4.337, 9.679], [5.499, 9.114, 9.689], [1.906, 4.641, 15.859], [6.092, 4.233, 8.635], [2.282, 9.224, 12.42], [2.488, 2.455, 7.155], [8.942, 10.105, 8.515], [6.124, 3.7, 7.092], [1.508, 7.546, 6.377], [8.492, 1.073, 5.605], [7.095, 5.638, 10.589], [8.83, 0.362, 9.929], [10.117, 10.074, 12.024], [3.309, 4.565, 8.621], [6.03, 0.002, 5.504], [0.724, 1.404, 5.527], [1.674, 3.379, 12.862], [3.644, 2.718, 21.806], [5.394, 3.835, 22.087], [0.148, 5.245, 21.605], [5.388, 5.206, 23.556], [1.916, 6.66, 19.646], [7.126, 0.178, 19.459], [7.158, 5.51, 19.531], [7.147, 1.252, 23.196], [7.145, 10.495, 21.614], [8.921, 1.322, 19.647], [1.893, 10.455, 23.568], [5.53, 2.836, 18.371], [7.142, 7.969, 21.797], [0.127, 9.281, 18.085], [7.186, 9.368, 17.872], [1.688, 8.151, 16.141], [2.003, 8.19, 18.21], [3.631, 0.335, 19.489], [0.196, 5.471, 19.501], [1.76, 2.848, 18.172], [3.633, 5.246, 21.605], [8.806, 2.835, 18.268], [8.898, 3.833, 22.09], [8.891, 5.208, 23.557], [1.812, 1.366, 19.621], [7.072, 1.59, 17.904], [8.9, 10.456, 23.566], [5.395, 10.456, 23.57], [5.392, 9.086, 22.097], [3.629, 5.488, 19.354], [3.642, 10.494, 21.613], [1.928, 9.384, 19.949], [0.147, 2.718, 21.807], [3.638, 6.497, 23.19], [1.895, 3.836, 22.093], [0.128, 0.182, 19.485], [0.146, 10.496, 21.609], [0.141, 7.97, 21.8], [5.398, 2.398, 23.616], [1.887, 7.649, 23.62], [8.98, 6.602, 19.699], [5.345, 6.634, 19.691], [1.999, 4.062, 19.897], [3.646, 1.249, 23.196], [3.216, 5.241, 15.05], [0.158, 6.777, 17.799], [5.994, 4.486, 15.359], [1.897, 2.398, 23.624], [5.393, 7.646, 23.618], [3.667, 6.928, 17.822], [5.402, 1.349, 19.793], [7.14, 6.499, 23.186], [8.844, 4.091, 20.013], [7.137, 5.244, 21.601], [5.437, 8.05, 18.178], [8.893, 9.086, 22.093], [0.147, 1.247, 23.197], [8.935, 2.959, 16.176], [10.495, 4.003, 18.165], [8.864, 8.058, 18.238], [7.149, 2.72, 21.803], [8.888, 7.648, 23.617], [8.829, 9.319, 19.941], [0.152, 1.502, 17.667], [1.891, 9.086, 22.094], [3.64, 7.969, 21.806], [3.687, 9.469, 18.011], [7.243, 4.127, 18.065], [1.891, 5.206, 23.567], [8.896, 2.399, 23.623], [5.461, 9.325, 19.902], [0.141, 6.5, 23.19], [10.363, 5.191, 12.528], [3.066, 1.142, 12.536], [2.298, 4.767, 17.445], [8.193, 10.001, 15.751], [7.184, 6.854, 17.99], [0.596, 5.47, 15.352], [3.647, 6.435, 13.065], [9.944, 0.635, 14.89], [8.018, 5.254, 16.138], [5.384, 4.059, 19.999], [1.47, 1.431, 9.543], [4.664, 5.691, 16.206], [0.244, 7.186, 15.979], [10.377, 1.976, 15.802], [5.416, 7.261, 16.084], [3.674, 2.025, 18.01], [3.388, 2.937, 12.344], [9.071, 7.876, 16.081]]}, "structure_after_r2SCAN": {"cell_angstrom": [10.5, 10.5, 29.0], "elements": "O Si O O O Si Si Si Si O O Si O O O O Si O O O O O O Si O Si O O O O O Si O O O O Si O O Si O O Si O Si Si O O O Si Si Si Si O Si Si O Si O O O Si Si O O O O O O O O O O Hf O O O Hf Hf Hf O O O Hf O O O O Hf Hf Hf Hf O Hf Hf O O O O O Hf Hf O O O Hf Hf Hf O O O O O O O Hf O O O O O O O Hf O O Hf Hf Hf O O Hf O O O O Hf O O O O O O Hf O O O Na O O Na O Na O Na Ti Ti Ti O O Ti O", "tags": "100111011111110000011000110101110111101010111000010100011101000001110001222211122121211111112122112221212221222211121112211212122111221122112212111111111111111111", "positions_angstrom": [[4.907, 9.707, 12.162], [4.524, 10.298, 6.04], [1.972, 4.996, 6.586], [3.282, 10.338, 10.165], [7.487, 9.164, 11.456], [0.558, 3.833, 11.782], [3.104, 3.962, 7.156], [9.662, 6.476, 12.2], [5.914, 8.844, 11.251], [0.954, 8.473, 10.464], [8.169, 6.659, 12.803], [0.772, 8.834, 12.076], [3.575, 4.842, 11.441], [7.48, 2.893, 10.521], [4.598, 0.019, 7.678], [3.506, 0.895, 5.376], [0.924, 6.164, 7.051], [7.426, 4.479, 6.433], [9.435, 8.549, 8.75], [9.56, 6.728, 10.604], [8.044, 1.048, 12.311], [1.912, 10.171, 6.981], [0.801, 6.593, 8.62], [9.848, 1.529, 6.384], [0.255, 7.498, 12.836], [6.305, 3.659, 13.562], [3.828, 8.836, 5.816], [7.886, 3.501, 13.09], [4.62, 3.964, 6.489], [1.217, 4.268, 10.334], [3.232, 2.629, 10.442], [10.455, 7.575, 9.573], [3.237, 8.404, 8.334], [2.137, 1.804, 15.356], [5.981, 5.225, 13.146], [5.335, 3.488, 17.577], [3.423, 10.271, 11.837], [7.57, 10.186, 7.633], [5.378, 2.735, 12.636], [2.565, 8.672, 6.86], [9.92, 2.69, 11.458], [9.697, 3.078, 6.791], [8.608, 10.318, 11.471], [5.747, 7.337, 11.794], [6.784, 6.142, 12.115], [2.15, 1.126, 6.26], [9.974, 0.565, 7.697], [9.91, 5.659, 6.667], [6.497, 2.114, 7.02], [2.877, 4.184, 10.147], [7.138, 0.727, 6.45], [8.342, 2.567, 11.859], [8.919, 4.444, 7.139], [8.658, 4.427, 8.757], [4.135, 9.626, 8.963], [7.329, 4.252, 9.673], [5.468, 9.031, 9.698], [2.36, 3.42, 15.302], [6.092, 4.233, 8.635], [2.281, 9.264, 12.435], [2.488, 2.455, 7.155], [8.942, 10.105, 8.515], [6.124, 3.7, 7.092], [1.508, 7.546, 6.377], [8.492, 1.073, 5.605], [7.135, 5.456, 10.704], [8.828, 0.312, 9.943], [10.061, 9.912, 12.022], [3.309, 4.565, 8.621], [6.03, 0.002, 5.504], [0.724, 1.404, 5.527], [1.678, 3.231, 12.722], [4.405, 1.549, 21.577], [6.156, 2.666, 21.858], [0.909, 4.076, 21.376], [6.149, 4.037, 23.327], [2.59, 5.486, 19.479], [7.857, -0.969, 19.233], [7.905, 4.337, 19.292], [7.908, 0.083, 22.968], [7.906, 9.326, 21.386], [9.691, 0.174, 19.351], [2.654, 9.286, 23.34], [6.244, 1.679, 18.146], [7.903, 6.8, 21.569], [0.868, 8.114, 17.846], [7.888, 8.209, 17.646], [2.468, 6.798, 15.864], [2.692, 6.999, 18.015], [4.379, -0.846, 19.243], [0.891, 4.294, 19.278], [2.546, 1.7, 17.877], [4.394, 4.077, 21.377], [9.543, 1.678, 17.97], [9.659, 2.664, 21.861], [9.652, 4.039, 23.328], [2.574, 0.233, 19.349], [7.79, 0.441, 17.696], [9.661, 9.287, 23.338], [6.156, 9.287, 23.341], [6.153, 7.917, 21.868], [4.409, 4.368, 19.28], [4.402, 9.325, 21.384], [2.677, 8.231, 19.712], [0.908, 1.55, 21.579], [4.399, 5.328, 22.962], [2.656, 2.667, 21.865], [0.89, -0.964, 19.242], [0.907, 9.327, 21.38], [0.902, 6.801, 21.572], [6.159, 1.23, 23.388], [2.648, 6.48, 23.392], [9.695, 5.452, 19.482], [6.129, 5.5, 19.497], [2.812, 2.904, 19.56], [4.407, 0.08, 22.968], [3.61, 4.004, 14.38], [0.867, 5.61, 17.607], [6.209, 3.479, 15.129], [2.658, 1.229, 23.395], [6.154, 6.477, 23.39], [4.316, 5.732, 17.75], [6.122, 0.211, 19.565], [7.901, 5.33, 22.957], [9.598, 2.931, 19.747], [7.898, 4.076, 21.372], [6.148, 6.869, 17.944], [9.654, 7.918, 21.864], [0.908, 0.078, 22.968], [9.638, 1.582, 15.907], [11.284, 2.835, 17.89], [9.565, 6.914, 18.033], [7.91, 1.55, 21.574], [9.649, 6.479, 23.389], [9.569, 8.179, 19.703], [0.981, 0.311, 17.397], [2.652, 7.918, 21.865], [4.401, 6.8, 21.578], [4.397, 8.272, 17.768], [7.962, 2.98, 17.773], [2.652, 4.037, 23.338], [9.657, 1.23, 23.395], [6.178, 8.187, 19.661], [0.902, 5.331, 22.962], [10.231, 5.019, 12.494], [3.183, 1.161, 12.522], [3.044, 3.633, 16.776], [8.884, 8.826, 15.451], [7.9, 5.692, 17.742], [1.005, 4.289, 15.093], [3.792, 6.214, 13.438], [10.755, -0.685, 14.545], [8.263, 4.294, 15.865], [6.17, 2.909, 19.777], [1.32, 1.382, 10.108], [4.867, 4.528, 16.117], [0.889, 5.981, 15.8], [11.109, 0.652, 15.538], [5.835, 6.027, 15.952], [4.426, 0.831, 17.703], [3.553, 2.974, 12.345], [9.765, 6.762, 15.893]]}, "run_times": ["melt and quench of 2 cells with the learned potential PET-MAD, 64 runs (162 atoms): 1,758 to 5,861 s each on 4 vCPUs (AMD EPYC, Intel Xeon).", "r²SCAN relaxation, 127 runs (162 atoms): 90 to 885 s each on 16 vCPUs (AMD EPYC, Intel Xeon).", "HSE06 single point, 4 runs (162 atoms): 445 to 780 s each on 16 vCPUs (AMD EPYC, Intel Xeon)."]}